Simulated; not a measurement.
{"material": "amorphous Ta₉₁Nb₉ oxide", "family": "optical oxide films and glasses", "design": {"base": "Ta", "second": "Nb", "second_percent": 9, "third": null, "third_percent": 0, "fourth": null, "fourth_percent": 0}, "nominal_atomic_percent": {"Nb": 2.57, "O": 71.43, "Ta": 26.0}, "method": "One cell of this glass, which learned potentials quenched from the melt and DFT then relaxed. One cell's values scatter about the glass's. Springs kept the hot anions from pairing. So fast a quench leaves more disorder than a real glass has, and the composition may really crystallise or unmix. VASP then calculated the cells in r²SCAN+rVV10 at one k-point, without spin. A cell counts as relaxed if no force is over 0.15 eV/Å. A learned potential proposes how the ions follow a strain or a field, and directions in which it slides are pinned. That can leave one cell's modulus a fifth too high. The moduli are Voigt's averages, an upper bound. Neighbours are counted within 1.32 times the cation's usual distance to its three nearest anions, and their means are over the cations. The mean bond length averages each kind of bond's median. The formation energy is from the elements' crystals and molecules, whose runs had their own cutoff and k-meshes, with no correction. The electrons' responses are plain r²SCAN's. The spectrum is of independent electrons on a finer mesh, with the empty bands raised by HSE06's shift. Tauc's line is fitted where α is 30,000 to 200,000 per cm, and no gap is given where it ends well below the cells' lowest transitions. The index is at 633 nm, from ε∞ in a finite field, with that spectrum's dispersion.", "check_against_measurements": {"summary": "Against measurements on dense films and bulk glasses of oxides and oxynitrides, this method's mean error, and its root-mean-square error in a change, were: density 1% low and 5% (45 cases); Young's modulus 18% low and 21% (29 cases); index 1% high and 3% (34 cases); dielectric constant κ 3% low and 37% (76 cases); Tauc gap 13% low and 23% (31 cases, and 1 with no value). Over amorphous materials of all sorts, they were 1% high and 2% for 50 bond lengths, and 1% high and 13% for 53 coordination numbers. No formation energy or thermal conductivity was compared.", "properties": {"density": {"bar": "met", "least_change_taken_as_resolved": "12%"}, "Young's modulus": {"bar": "missed, with an error in a change of 21% (23% among films), against a bar of 11% and 64% for predicting no change", "least_change_taken_as_resolved": "26%"}, "refractive index": {"bar": "missed, with an error in a change of 4.1% among films, against a bar of 3.5% and 19% for predicting no change", "least_change_taken_as_resolved": "7%"}, "dielectric constant κ": {"bar": "missed, with an error in a change of 37% (45% among films), against a bar of 15% and 90% for predicting no change", "least_change_taken_as_resolved": "57%"}, "Tauc gap": {"bar": "missed, with an error in a change of 23%, against a bar of 9% and 39% for predicting no change", "least_change_taken_as_resolved": "26%"}, "mean bond length": {"bar": "missed, with an error in a change of 2.7% among films, against a bar of 2% and 22% for predicting no change", "least_change_taken_as_resolved": "4%"}, "mean coordination number": {"bar": "missed, with an error in a change of 13% (15% among films), against a bar of 10% and 69% for predicting no change", "least_change_taken_as_resolved": "17%"}}}, "atoms_in_the_cell": {"Nb": 2, "O": 70, "Ta": 26}, "density_g_per_cm3": 7.19, "youngs_modulus_gpa": 86.211, "mean_coordination": 5.643, "mean_bond_length_angstrom": 1.961, "formation_energy_ev_per_atom": -3.015, "static_dielectric_constant": 18.42, "refractive_index": 2.101, "tauc_gap_ev": 4.655, "bulk_modulus_gpa": 67.847, "shear_modulus_gpa": 33.461, "electronic_dielectric_constant": 4.229, "hse06_gap_between_levels_at_gamma_ev": 4.497, "failures": [], "structure_from_the_learned_potential": {"cubic_cell_side_angstrom": 11.202, "positions_angstrom": {"Nb": [[5.054, 3.295, 0.74], [0.214, 10.364, 2.454]], "O": [[4.228, 1.658, 11.17], [9.693, 10.45, 1.474], [1.229, 5.269, 2.775], [8.718, 8.844, 3.572], [7.431, 0.016, 3.462], [7.261, 5.873, 8.117], [10.144, 7.319, 10.096], [2.744, 4.399, 8.937], [4.647, 5.401, 7.45], [10.855, 9.735, 8.52], [1.472, 2.45, 4.188], [8.577, 5.411, 1.955], [4.101, 2.343, 7.58], [0.113, 9.289, 3.916], [10.494, 6.939, 1.887], [5.957, 9.05, 2.357], [2.067, 5.552, 5.877], [3.244, 3.839, 2.705], [3.51, 6.218, 3.536], [10.506, 4.77, 0.272], [6.02, 4.494, 1.862], [2.351, 1.161, 9.424], [10.304, 1.077, 7.956], [1.858, 0.032, 2.904], [1.133, 9.384, 1.108], [8.869, 11.037, 9.811], [2.639, 10.305, 5.621], [3.037, 7.795, 7.158], [4.149, 7.11, 1.274], [3.649, 7.085, 9.851], [5.307, 10.849, 6.506], [4.598, 0.398, 3.814], [0.15, 4.471, 4.772], [8.055, 5.509, 10.557], [6.561, 3.214, 7.756], [0.385, 3.077, 9.283], [8.459, 2.439, 11.172], [10.744, 1.516, 0.344], [10.825, 6.848, 4.579], [5.63, 1.958, 2.039], [1.129, 6.361, 8.208], [4.401, 8.792, 4.668], [5.597, 0.557, 9.139], [1.757, 6.688, 0.678], [6.308, 6.667, 3.415], [8.882, 5.269, 4.315], [7.298, 11.047, 0.862], [7.437, 3.002, 3.592], [9.111, 3.42, 8.97], [9.845, 2.451, 5.764], [3.732, 3.685, 5.331], [8.176, 8.141, 0.909], [7.764, 0.566, 7.346], [3.795, 9.9, 11.082], [3.606, 4.453, 0.33], [10.83, 7.743, 6.845], [6.037, 3.665, 10.354], [3.245, 9.003, 2.437], [6.319, 4.83, 5.184], [1.167, 2.776, 6.913], [1.591, 8.536, 9.921], [10.34, 4.827, 7.186], [3.552, 10.237, 8.374], [8.247, 7.599, 5.803], [9.632, 10.084, 6.084], [10.563, 0.74, 3.413], [5.614, 8.281, 7.118], [10.275, 3.484, 2.68], [5.907, 2.073, 5.561], [8.18, 8.949, 8.263]], "Ta": [[10.376, 5.427, 3.085], [2.657, 8.375, 0.41], [3.148, 6.271, 8.343], [3.266, 10.377, 3.83], [9.307, 10.674, 7.903], [3.935, 0.212, 9.996], [10.275, 3.151, 10.704], [7.229, 4.924, 3.391], [0.283, 5.962, 6.245], [6.302, 1.459, 3.687], [8.921, 0.599, 0.234], [9.828, 8.535, 5.04], [9.21, 6.637, 0.504], [6.012, 1.118, 7.35], [5.256, 3.962, 6.38], [3.939, 9.412, 6.778], [2.407, 2.702, 8.345], [7.289, 7.627, 7.366], [2.231, 4.216, 4.278], [2.91, 5.57, 1.709], [7.412, 4.333, 9.254], [4.739, 7.655, 3.149], [10.525, 2.902, 7.501], [10.795, 2.418, 4.112], [7.658, 9.647, 2.144], [0.182, 7.986, 8.894]]}}, "structure_relaxed_by_dft": {"cubic_cell_side_angstrom": 11.155, "positions_angstrom": {"Nb": [[4.806, 3.32, 0.954], [0.109, 10.43, 2.564]], "O": [[4.087, 1.716, 0.027], [9.556, 10.505, 1.533], [1.256, 5.174, 2.634], [8.62, 8.722, 3.548], [7.427, 11.128, 3.446], [7.154, 5.768, 8.256], [10.179, 7.32, 10.032], [2.76, 4.31, 8.768], [4.678, 5.36, 7.224], [10.866, 9.689, 8.468], [1.602, 2.526, 4.044], [8.58, 5.416, 1.941], [4.07, 2.276, 7.41], [0.039, 9.304, 3.973], [10.46, 6.985, 1.867], [5.885, 8.979, 2.372], [2.188, 5.436, 5.863], [3.375, 3.814, 2.446], [3.456, 6.107, 3.474], [10.532, 4.804, 0.263], [6.005, 4.487, 1.866], [2.326, 1.088, 9.329], [10.245, 1.028, 7.833], [1.807, 0.074, 2.972], [1.009, 9.509, 1.112], [8.887, 10.983, 9.821], [2.621, 10.324, 5.713], [2.866, 7.788, 7.089], [4.07, 7.189, 1.271], [3.85, 6.891, 9.602], [5.302, 10.754, 6.524], [4.598, 0.365, 3.862], [0.275, 4.494, 4.71], [8.087, 5.421, 10.573], [6.51, 3.148, 7.809], [0.397, 3.037, 9.212], [8.313, 2.525, 10.944], [10.573, 1.611, 0.401], [10.867, 6.834, 4.539], [5.555, 1.932, 2.08], [1.134, 6.27, 8.171], [4.333, 8.734, 4.703], [5.568, 0.614, 9.197], [1.67, 6.782, 0.609], [6.221, 6.589, 3.473], [8.925, 5.266, 4.29], [7.176, 10.994, 0.834], [7.435, 2.968, 3.518], [9.101, 3.424, 8.865], [9.771, 2.539, 5.681], [3.928, 3.655, 5.055], [8.133, 8.126, 0.853], [7.729, 0.523, 7.418], [3.753, 9.927, 0.034], [3.501, 4.567, 0.141], [10.839, 7.711, 6.805], [5.866, 3.696, 10.45], [3.078, 8.944, 2.56], [6.517, 4.757, 5.22], [1.123, 2.698, 6.802], [1.701, 8.543, 9.879], [10.338, 4.816, 7.074], [3.621, 10.118, 8.461], [8.206, 7.45, 5.876], [9.49, 9.968, 6.07], [10.497, 0.814, 3.482], [5.54, 8.159, 7.132], [10.262, 3.487, 2.657], [6.017, 2.006, 5.569], [8.126, 8.849, 8.282]], "Ta": [[10.377, 5.447, 3.033], [2.508, 8.521, 0.538], [3.193, 6.16, 8.154], [3.199, 10.36, 3.912], [9.26, 10.552, 7.904], [3.9, 0.236, 10.025], [10.227, 3.209, 10.6], [7.252, 4.894, 3.356], [0.372, 5.934, 6.221], [6.305, 1.41, 3.698], [8.769, 0.676, 0.24], [9.712, 8.409, 5.049], [9.21, 6.633, 0.447], [5.979, 1.075, 7.382], [5.346, 3.877, 6.293], [3.915, 9.337, 6.821], [2.382, 2.617, 8.215], [7.21, 7.485, 7.44], [2.37, 4.293, 4.169], [2.863, 5.628, 1.521], [7.295, 4.178, 9.391], [4.682, 7.614, 3.175], [10.425, 2.866, 7.441], [10.859, 2.518, 4.113], [7.602, 9.575, 2.111], [0.296, 7.95, 8.833]]}}, "run_times": ["melt and quench on the learned potential PET-MAD-S 1.6 (with VASP's single points, to correct its pressure), 6 runs (98 atoms): 4,353 to 9,616 s each on 4 vCPUs (AMD EPYC, Intel Xeon).", "r²SCAN+rVV10 relaxation in VASP, 6 runs (98 atoms): 650 to 2,480 s each on 16 vCPUs (AMD EPYC, Intel Xeon).", "r²SCAN response to a field in VASP, 4 runs (98 atoms): 1,392 to 2,881 s each on 16 vCPUs (AMD EPYC, Intel Xeon).", "r²SCAN+rVV10 force constants in VASP, 4 runs (98 atoms): 490 to 1,054 s each on 16 vCPUs (AMD EPYC, Intel Xeon).", "r²SCAN+rVV10 elastic constants in VASP, 5 runs (98 atoms): 832 to 1,708 s each on 16 vCPUs (AMD EPYC, Intel Xeon).", "HSE06 levels in VASP, 4 runs (98 atoms): 247 to 355 s each on 16 vCPUs (AMD EPYC, Intel Xeon).", "r²SCAN optical spectrum in VASP, 4 runs (98 atoms): 523 to 988 s each on 16 vCPUs (AMD EPYC, Intel Xeon).", "r²SCAN+rVV10 elastic constants in VASP, with no result: 1,549 s on 16 vCPUs (AMD EPYC)."]}